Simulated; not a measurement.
{"formula": "Mg8Rh4B", "space_group": "Fd-3m", "property": "orbital make-up of the electronic states", "method": {"name": "r²SCAN, with Löwdin's projections of the states", "program": "our DFT code", "known_error": "In our tests on 61 crystals, our DFT code and VASP agreed within 0.05 eV on a centre and 1 point on a share nine times in ten, but another choice of orbitals often changes a share by 10 to 60% of itself, and typically moves a centre by 0.1 eV, or by 0.3 for an early metal's d and 0.7 for a metal's p."}, "notes": ["Our DFT code projects the states on free atoms' orbitals, made orthogonal by Löwdin's method, and our own script averages over energy, so counts and shares are approximate.", "A shell's centre is the mean energy of the middle 80% of its filled states, over all its element's atoms, and its marks are the means around their 10% and 90% points. Its count includes its share of the bonds, so a formally empty shell has one too.", "Energies are from the Fermi level, and states are counted down to −12 eV, or −17 for B 2p. A shell may have gaps between its marks, so its centre is a mean and needn't be a level. Weight in a distant band can pull a mark far out, and the centre too.", "Densities of states are of both spins, and are converged to about 5%, except beside narrow peaks and in dips. Those at the Fermi level are averaged over about 0.1 eV, so beside a steep edge they take in its tail."], "caution": "Some of these results are doubtful; see the notes after them.", "values": {"filled_shells": {"Rh 4d": {"electrons_per_atom": 8.9, "centre_eV": -2.4, "lower_mark_eV": -4.3, "upper_mark_eV": -1.3}, "B 2p": {"electrons_per_atom": 2.4, "centre_eV": -4.82, "lower_mark_eV": -5.8, "upper_mark_eV": -2.0}}, "states_at_the_fermi_level_per_eV_per_atom": 0.41, "mean_states_per_eV_per_atom_in_ranges_from_the_fermi_level": {"−1.5 to 0 eV": 0.53, "−0.3 to 0 eV": 0.38, "0 to 0.3 eV": 0.42, "0 to 1.5 eV": 0.33}, "shares_at_the_fermi_level_percent": {"Rh 4d": 29, "B 2p": 8, "the rest": 63}, "states_at_the_fermi_level_per_eV_per_atom_of_its_element": {"Rh 4d": 0.38, "B 2p": 0.44}}, "structure": {"origin_choice": 2, "cell": {"a": 12.148}, "sites": [["Mg", "16c", 0, 0, 0], ["Mg", "48f", 0.4241, 0.125, 0.125], ["Rh", "32e", 0.2205, 0.2205, 0.2205], ["B", "8a", 0.125, 0.125, 0.125]], "relaxed_in": "r²SCAN", "starting_structure": "a calculated one from the Materials Project"}, "ground_state": {"method": "r²SCAN", "program": "our DFT code", "energy_above_hull_meV_per_atom": 0, "magnetic_order": "none"}, "notes_on_the_results": {"notes": ["Within 1.5 eV of the Fermi level the density of states, per eV and atom and averaged over about 0.1 eV, is highest (1.59) at −1.45 eV. It stays above half of that from −2.53 to −1.27 eV. Within 1.5 eV of the Fermi level it is lowest (0.17) at the upper end of that range.", "The rest of the states lies in shells that aren't named, such as most elements' outer s, or in no orbital, as between the atoms. At the Fermi level it is so large that the named shells are a poor description. Most metals' empty p shells aren't projected on, so their neighbours' counts and shares take in part of that weight."]}, "run_times": {"this_property": ["Our DFT code, r²SCAN single point with density of states (26 atoms, 5×5×5 k-mesh, 10×10×10 k-mesh for the density of states): 25 s on 16 vCPUs (AMD EPYC)."]}}